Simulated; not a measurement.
{"formula": "Sr3LaMnCrO8", "space_group": "Amm2", "property": "electric field gradients and quadrupole couplings", "method": {"name": "r²SCAN+U (U = 1.7 eV on Mn and 1 eV on Cr)", "program": "dft", "known_error": "In our tests on 74 crystals, none a known magnet or with a U, 83 quadrupole couplings lay typically 10% from the measured ones, but small ones can be far off, and in four salts with nearly degenerate d orbitals Fe's Mössbauer splittings were mostly 1.6 to 3 times too large."}, "notes": ["The gradients are for atoms at rest. Vzz is the tensor's principal value of largest size. A coupling is the size of eQVzz/h, for the isotope's tabulated quadrupole moment Q (Stone, IAEA, INDC(NDS)-0833, 2021). A site's number counts its element's sites in the structure's order.", "The gradients are those of the magnetic state, whose order, uneven filling of the orbitals or slight distortion can give a site a gradient or an asymmetry that the structure's symmetry forbids. Where it makes a site's atoms differ, the largest is given. An NQR line leaves out the hyperfine field of that order, which would split it.", "The remaining notes are on the crystal's structure and ground state.", "In our tests on oxides, the gap in r²SCAN with a U missed measured ones by 0.5 eV on average, and was about as often too wide as too narrow.", "r²SCAN+U can choose the wrong magnetic order, or give one to a crystal that really has none."], "values": {"sites": {"Sr1": {"Vzz_1e21_V_per_m2": -2.04, "asymmetry": 0.28, "isotope": "87Sr", "quadrupole_coupling_size_MHz": 15.0, "highest_NQR_line_MHz": 2.49}, "Sr2": {"Vzz_1e21_V_per_m2": -1.68, "asymmetry": 0.2, "isotope": "87Sr", "quadrupole_coupling_size_MHz": 12.4, "highest_NQR_line_MHz": 2.06}, "Sr3": {"Vzz_1e21_V_per_m2": -3.94, "asymmetry": 0.21, "isotope": "87Sr", "quadrupole_coupling_size_MHz": 29.1, "highest_NQR_line_MHz": 4.83}, "La": {"Vzz_1e21_V_per_m2": -11.9, "asymmetry": 0.02, "isotope": "139La", "quadrupole_coupling_size_MHz": 59.4, "highest_NQR_line_MHz": 12.7}, "Mn": {"Vzz_1e21_V_per_m2": 0.7, "asymmetry": 0.38, "Vzz_axis": "along c (towards a neighbouring O)", "isotope": "55Mn", "quadrupole_coupling_size_MHz": 5.56, "highest_NQR_line_MHz": 1.62}, "Cr": {"Vzz_1e21_V_per_m2": 0.31, "asymmetry": 0.78, "isotope": "53Cr", "quadrupole_coupling_size_MHz": 1.11, "highest_NQR_line_MHz": 0.607}, "O1": {"Vzz_1e21_V_per_m2": 7.46, "asymmetry": 0.05, "isotope": "17O", "quadrupole_coupling_size_MHz": 4.62, "highest_NQR_line_MHz": 1.39}, "O2": {"Vzz_1e21_V_per_m2": 5.19, "asymmetry": 0.3, "isotope": "17O", "quadrupole_coupling_size_MHz": 3.21, "highest_NQR_line_MHz": 0.946}, "O3": {"Vzz_1e21_V_per_m2": 2.31, "asymmetry": 0.68, "isotope": "17O", "quadrupole_coupling_size_MHz": 1.43, "highest_NQR_line_MHz": 0.399}, "O4": {"Vzz_1e21_V_per_m2": 2.13, "asymmetry": 0.1, "isotope": "17O", "quadrupole_coupling_size_MHz": 1.32, "highest_NQR_line_MHz": 0.395}, "O5": {"Vzz_1e21_V_per_m2": 8.1, "asymmetry": 0.19, "isotope": "17O", "quadrupole_coupling_size_MHz": 5.01, "highest_NQR_line_MHz": 1.49}}}, "structure": {"cell": {"a": 5.405, "b": 5.415, "c": 12.484}, "sites": [["Sr", "2a", 0, 0, 0], ["Sr", "2a", 0, 0, 0.2856], ["Sr", "2b", 0.5, 0, 0.4975], ["La", "2b", 0.5, 0, 0.7831], ["Mn", "2a", 0, 0, 0.6396], ["Cr", "2b", 0.5, 0, 0.1398], ["O", "2a", 0, 0, 0.4859], ["O", "2a", 0, 0, 0.8005], ["O", "2b", 0.5, 0, 0.3014], ["O", "2b", 0.5, 0, 0.9735], ["O", "8f", 0.2476, 0.2423, 0.6437]], "relaxed_in": "r²SCAN+U (U = 1.7 eV on Mn and 1 eV on Cr)", "starting_structure": "a calculated one from the Materials Project"}, "ground_state": {"method": "r²SCAN+U", "program": "dft", "energy_above_hull_meV_per_atom": 0, "magnetic_order": "ferrimagnetic"}, "notes_on_the_results": {"notes": ["By Löwdin's projections, Mn's d orbitals hold 5.01 electrons, and dxy + dx²−y² − (dxz + dyz)/2 − dz² is −0.06, with z along the axis of Vzz. These counts move charge from anions to cations, so they compare only between sites with like neighbours, and to about 0.03 electron. A positive imbalance makes Vzz more positive, but uneven p orbitals, which aren't counted, often outweigh it."]}, "run_times": {"this_property": ["r²SCAN+U single point with electric field gradients (14 atoms, 200 k-points, spin-polarised): 19 s on 16 vCPUs (AMD EPYC).", "r²SCAN+U single point (14 atoms, 200 k-points, spin-polarised): 36 s on 16 vCPUs (AMD EPYC).", "Together these used 15 vCPU-minutes."]}}